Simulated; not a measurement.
{"formula": "Mg3Bi2", "space_group": "P-3m1", "property": "point defect", "of": {"defect": "Tb on Mg's site", "site": ["Mg", "1a", 0, 0, 0]}, "method": {"name": "r²SCAN+rVV10 supercell at one k-point, searched from several starting structures in PBEsol, corrected for its size, and set against HSE06's band edges, with the 4f electrons of Tb held in the core, as many as Tb³⁺ has", "program": "VASP 6.6.1, with our DFT code for the band edges and the permittivity, and pydefect 0.10.1 for the correction", "known_error": "This sort of defect wasn't checked systematically, but donors' levels deeper than 0.1 eV were 0.4 eV from measured ones on average, and anion vacancies' 0.6 eV; any level at which the 4f shell of Tb gains or loses an electron is missing, and so is any charge that needs one; formation energies were 0.5 eV off for Schottky and Frenkel pairs, nearly all in halides, and a like calculation of neutral oxygen vacancies was 0.8 eV off."}, "notes": ["Charges from +1 to −1 were calculated, in a supercell of 50 atoms whose images lie 10.9 Å apart. There, at one mean-value k-point, away from Γ, VASP relaxed eleven defect structures with PBEsol, and then, with r²SCAN+rVV10, the best at each charge that the defect held. A relaxation stops, often at its first step in the second functional, once it is predicted to gain under 4 meV more in the first or 8 meV in the second, and that gain is counted. One that runs out of steps may have up to 50 meV left. The size correction (after Kumagai and Oba) uses a static permittivity of 27 to 31 by axis, from our DFT code's perturbation theory with r²SCAN. That functional gives this crystal a direct gap of only 0.47 eV, so the permittivity is a rough one, from a coarse k-mesh that avoids the points of high symmetry. Of two sites it is on the one that is lowest at a charge of +1, by 0.77 eV in PBEsol. Its other charges were started only there, and on another site its levels may differ.", "Only the nearest neighbours are listed, so longer bonds may be left out.", "The remaining notes are on the crystal's structure and ground state.", "Without spin–orbit coupling, the gap in r²SCAN+rVV10 of a compound of Pb, Bi or Po can be far wider than the real one, as it is in PbTe and Bi₂Te₃.", "With spin–orbit coupling a gap in r²SCAN+rVV10 is usually too narrow, so it needn't be nearer the real one than the gap without."], "caution": "Some of these results are doubtful; see the notes after them.", "structure": {"cell": {"a": 4.647, "c": 7.373}, "sites": [["Mg", "1a", 0, 0, 0], ["Mg", "2d", "1/3", "2/3", 0.3711], ["Bi", "2d", "1/3", "2/3", 0.7773]], "relaxed_in": "r²SCAN+rVV10", "starting_structure": "a calculated one from the Materials Project"}, "values": {"host_band_gap_eV": 0.24, "stable_charges": [1, 0], "further_charges_may_be_stable": true, "transition_levels": [{"charges": "+1/0", "above_valence_band_eV": null, "below_conduction_band_eV": null}], "formation_energy_with_fermi_level_at_valence_band_top_eV": {"+1": -0.07, "0": null}, "formation_energy_with_fermi_level_in_mid_gap_eV": 0.05, "growth_for_these_energies": {"favours_the_defect": "most", "chemical_potentials_from_elements_at_0_K_eV": {"Tb": -1.52, "Mg": 0.0}, "in_equilibrium_with": ["elemental Mg", "solid TbBi from the Materials Project"]}}, "ground_state": {"method": "r²SCAN+rVV10", "program": "our DFT code", "energy_above_hull_meV_per_atom": 0, "magnetic_order": "none"}, "notes_on_the_results": {"notes": ["Aligned by the mean electrostatic potential, HSE06's valence-band top lies 0.14 eV below r²SCAN+rVV10's, and its conduction-band bottom 0.08 eV below r²SCAN+rVV10's, whose gap is 0.19 eV with the supercell's settings. Spin–orbit coupling is left out, and may narrow that gap by up to about 1 eV. Unless it is said below, a deep level stays put while those edges move, so its depth changes by that edge's shift.", "The level (+1/0) isn't settled: at a charge of 0, not every starting structure settled in the search for a distortion that traps its electron. It isn't known whether the defect can turn negative.", "At a charge of +1, it has 6 Bi at 3.19 to 3.23 Å and 6 Mg at 3.83 to 3.87 Å, where Mg had 6 Bi at 3.15 Å and 6 Mg at 3.83 Å.", "The 4f electrons of Tb are held in the core, so any band edge, level or trapping that they would bring is left out. At a charge of −1 the extra electrons spread widely from each of the search's usual starting structures that settled in PBEsol, whose conduction band lies too low. So four distorted starting structures were relaxed again at a k-point where that band lies 0.52 eV higher. None gave a settled structure with those electrons localised in the gap. A DX centre isn't ruled out.", "These further numbers aren't settled. By r²SCAN+rVV10's own states, at +1, 0 and −1, (+1/0) lies 0.05 eV inside the conduction band. A carrier in a wide orbital is counted from its band edge there, and moves with it from r²SCAN to HSE06. The energy of so spread an electron depends on the cell. At its one k-point, the perfect crystal's lowest empty level lies 0.21 eV above the conduction-band bottom.", "These numbers aren't settled, and are only for information. With the Fermi level at the valence-band top, the formation energy came out at 0.17 eV or less at a charge of 0. A bound isn't a run's energy, but that of the next charge with a weakly bound carrier added.", "With the Fermi level at the valence-band top, the formation energy is 0.67 eV at a charge of −1. By these runs that charge is never stable, and in a larger cell the defect may not keep it.", "With the Fermi level less than 0.07 eV above the valence-band top its energy is below zero, so it would form until it had pushed the Fermi level back.", "The remaining notes are on the crystal's structure and ground state.", "Spin–orbit coupling takes the ground state's density of states at the Fermi level from 0.00 to 0.03 per eV per atom."]}, "run_times": {"this_property": ["Our DFT code, r²SCAN single point, 2 runs (5 atoms): 4 s (75 k-points) and 11 s (320 k-points) on 4 vCPUs (Intel Xeon).", "Our DFT code, r²SCAN single point with band energies, 4 runs (5 atoms, 240 k-points): from 4 s (bands at 4 k-points) to 10 s (bands at 118 k-points) on 4 vCPUs, summing to 24 s.", "Our DFT code, HSE06 single point with band energies, 4 runs (5 atoms, 144 k-points): from 16 s (bands at 2 k-points) to 49 s (bands at 4 k-points) on 16 vCPUs, summing to 2.3 min.", "Our DFT code, r²SCAN single point with band energies (5 atoms, 196 k-points, bands at 4 k-points): 6 s on 4 vCPUs (Intel Xeon).", "Our DFT code, r²SCAN DFPT permittivity and Born charges with their ground state (5 atoms, 75 k-points): 2.3 min on 4 vCPUs (Intel Xeon).", "Our DFT code, r²SCAN DFPT Γ-point phonons with their ground state (5 atoms, 75 k-points): 4.1 min on 4 vCPUs (Intel Xeon).", "pydefect, finite-size charge corrections, 11 runs: 2 to 3 s each on 4 vCPUs (AMD EPYC), summing to 27 s.", "Its runs, timed or not, include those on the perfect crystal, and any on an element, but not those behind its hull of competing phases."]}}